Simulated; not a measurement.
{"formula": "Ca3BiN", "space_group": "P6_3/mmc", "property": "band gap under pressure", "method": {"name": "r²SCAN+rVV10, from cells of slightly less and more volume with the shape and atoms relaxed, at 0 K", "program": "dft", "known_error": "In our tests of r²SCAN on nine mostly stiff crystals without moments, the gap's dE/d ln V was on average 1.0 eV from the measured one and its dE/dP 7 meV per GPa, though a soft crystal's error per GPa can be many times that."}, "notes": ["The slopes leave out spin–orbit coupling, which can change them.", "The remaining notes are on the crystal's structure and ground state.", "Without spin–orbit coupling, the gap in r²SCAN+rVV10 of a compound of Pb, Bi or Po can be far wider than the real one, as it is in PbTe and Bi₂Te₃.", "With spin–orbit coupling a gap in r²SCAN+rVV10 is usually too narrow, so it needn't be nearer the real one than the gap without."], "values": {"gap_slope_with_pressure_meV_per_GPa": 45.6, "gap_slope_with_log_volume_eV": -1.89, "least_direct_gap_slope_with_log_volume_eV": -1.89, "hydrostatic_bulk_modulus_GPa": 41.5}, "structure": {"cell": {"a": 6.89, "c": 5.968}, "sites": [["Ca", "6h", 0.8486, 0.6972, 0.25], ["Bi", "2c", "1/3", "2/3", 0.25], ["N", "2a", 0, 0, 0]], "relaxed_in": "r²SCAN+rVV10", "starting_structure": "a calculated one from the Alexandria database"}, "ground_state": {"method": "r²SCAN+rVV10", "program": "dft", "energy_above_hull_meV_per_atom": 58, "band_gap_eV": 0.84, "band_gap_with_spin_orbit_eV": 0.63, "magnetic_order": "none"}, "notes_on_the_results": {"notes": ["With 2% less and more volume (steps of 0.02 in ln V), and the shape and atoms relaxed, the pressure changes by +0.86 and −0.80 GPa, which is a bulk modulus of 41.5 GPa. Each 1% of volume changes a by 0.35% and c by 0.29%.", "The r²SCAN+rVV10 gap changes by +36 meV when squeezed and by −39 meV when stretched, so dE/d ln V is −1.89 eV and dE/dP is 45.6 meV per GPa.", "The gap stays direct, so the least direct gap has nearly the same slope.", "The remaining notes are on the crystal's structure and ground state.", "The crystal lies 58 meV per atom above another structure of this formula, a measured one (COD 1527230) in space group Pm-3m."]}, "run_times": {"this_property": ["r²SCAN+rVV10 relaxation in a fixed cell, 5 runs (10 atoms, 252 k-points): from 5 s to 10 s (both of those: 1 step) on 16 vCPUs (AMD EPYC), summing to 35 s.", "r²SCAN+rVV10 single point with band energies, 3 runs (10 atoms, bands at 39 k-points): from 17 s (5×5×5 k-mesh) to 18 s (150 k-points) on 4 vCPUs (Intel Xeon), summing to 53 s.", "Together these used 13 vCPU-minutes."]}}